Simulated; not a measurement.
{"formula": "C12H8Cl2N2O5", "space_group": "P-1", "property": "refractive index and optical absorption", "method": {"name": "r²SCAN+rVV10 by independent particles, moved to HSE06's gap, without excitons, local fields, phonons or spin–orbit coupling", "program": "dft", "known_error": "In our tests on three crystals of molecules or rare-gas atoms the refractive index was 6 to 9% too high, partly because their relaxed cells are denser than the measured ones."}, "notes": ["Local fields, which are strong in a molecule or a molecular ion, would lower the index most along its bonds, and can halve the birefringence, though they hardly changed a carbonate's.", "The onsets rest on HSE06's gap, which is too narrow in such crystals, and leave out excitons, which lower a real edge and so take back much of that error, or reverse it. In our two tests, that gap lay 0.3 and 0.4 eV above the measured edge of absorption.", "Coordinates of k are in the reciprocal axes of the conventional cell."], "caution": "The crystal's structure or ground state is in some doubt; see the notes after the results.", "values": {"refractive_index_at_long_wavelengths": 1.83, "electronic_permittivity": 3.36, "refractive_index_at_589_nm": 1.9, "refractive_index_at_589_nm_by_polarisation": {"at 46° from c": 1.54, "at 33° from a": 2.02, "at 23° from b": 2.09}, "birefringence_at_long_wavelengths": 0.479, "birefringence_at_589_nm": 0.546, "abbe_number": null, "onset_of_direct_absorption_at_1_per_μm_eV": 3.4, "onset_above_band_gap_eV": 0.97, "onset_of_direct_absorption_at_10_per_μm_eV": 3.46, "direct_absorption_at_589_nm_per_μm": 0, "efficiency_of_an_ideal_solar_cell_0.5_μm_thick_by_direct_absorption_percent": 3.0}, "structure": {"cell": {"a": 6.022, "b": 9.842, "c": 10.939, "alpha": 83.42, "beta": 75.35, "gamma": 77.08}, "sites": [["C", "2i", -0.0107, 0.3975, 0.3098], ["C", "2i", 0.0491, 0.2904, 0.3988], ["C", "2i", 0.1077, 0.5075, 0.2891], ["C", "2i", 0.2145, 0.1137, 0.0829], ["C", "2i", 0.2792, 0.5052, 0.3538], ["C", "2i", 0.2949, 0.001, 0.1596], ["C", "2i", 0.3277, 0.2255, 0.0588], ["C", "2i", 0.3284, 0.3929, 0.4381], ["C", "2i", 0.4167, 0.8802, 0.8087], ["C", "2i", 0.4225, 0.1184, 0.7041], ["C", "2i", 0.4796, 0.0027, 0.2153], ["C", "2i", 0.4868, 0.769, 0.8895], ["H", "2i", 0.0637, 0.593, 0.2224], ["H", "2i", 0.0688, 0.115, 0.0415], ["H", "2i", 0.2086, 0.5321, 0.8076], ["H", "2i", 0.2793, 0.877, 0.7623], ["H", "2i", 0.2992, 0.1623, 0.5532], ["H", "2i", 0.3742, 0.5896, 0.3371], ["H", "2i", 0.4041, 0.6794, 0.9103], ["H", "2i", 0.4618, 0.3839, 0.4906], ["O", "2i", 0.044, 0.3539, 0.9617], ["O", "2i", 0.1759, 0.6127, 0.7492], ["O", "2i", 0.3685, 0.0777, 0.6076], ["O", "2i", 0.3691, 0.4258, 0.9309], ["O", "2i", 0.3925, 0.2392, 0.7308], ["N", "2i", 0.2133, 0.2878, 0.4598], ["N", "2i", 0.2412, 0.3429, 0.9782], ["Cl", "2i", 0.1006, 0.845, 0.5665], ["Cl", "2i", 0.1506, 0.8632, 0.1879]], "relaxed_in": "r²SCAN+rVV10", "starting_structure": "a measured one from the Crystallography Open Database"}, "ground_state": {"method": "r²SCAN+rVV10", "program": "dft", "energy_above_hull_meV_per_atom": 381, "magnetic_order": "none"}, "notes_on_the_results": {"notes": ["Every transition is moved up by 0.84 eV, which makes the least direct gap 2.46 eV, as in HSE06. The band gap in HSE06 is 2.44 eV, and without phonons nothing is absorbed between the two.", "The transition across r²SCAN+rVV10's least direct gap, at the zone-boundary point k = (0, 0.5, 0.5), is forbidden or nearly so: its Kane energy 2|p|²/m is under 0.01 eV. The first transition at that point whose mean Kane energy is 1 eV or more lies 2.19 eV higher.", "Direct absorption that is under 1 per μm, but can still matter in a thick piece, begins at the least direct gap of 2.46 eV.", "Some polarisation reaches 1 per μm at 3.20 eV, and at 3.61 eV all of them do, a spread of 0.40 eV. The first polarisation lies nearly perpendicular to the bc plane and the last at 35° from c, 63° apart. In between, the strongest absorption falls back to 0.51 per μm, at 3.29 eV.", "Up to 9 eV, the mean ε₂, smoothed by 0.1 eV, has 5 peaks, of which the lowest in energy and the most prominent are 1.3 at 4.1 eV, 2.6 at 4.7 eV, 4.5 at 5.6 eV and 2.7 at 7.0 eV.", "The mean index rises by 0.0592 from 656 to 486 nm, for an Abbe number of 15.2, which doesn't count, since the crystal absorbs at or near those wavelengths.", "Sunlight (AM1.5G) offers 7.0 mA/cm² above the band gap of 2.44 eV, of which a film 500 nm thick on a mirror, with no reflection at its front, absorbs 1.5. With only the radiative loss of a perfect absorber with that gap, a film's efficiency would be 3.0%.", "The remaining notes are on the crystal's structure and ground state.", "Its volume ends 5% smaller than in the measured structure from which it began. The calculation leaves out thermal and zero-point expansion.", "In our tests on crystals of molecules, so narrow a gap in r²SCAN+rVV10 was typically 25 to 40% narrower than HSE06's, which may itself be too narrow."]}, "run_times": {"this_property": ["HSE06 single point with band energies (58 atoms, 18 k-points, bands at 9 k-points): 58 s on 32 vCPUs (Intel Xeon).", "r²SCAN+rVV10 single point with independent-particle optics (58 atoms, 32 k-points, 255 bands, k·p interpolation between the k-points): 89 s on 16 vCPUs (Intel Xeon).", "r²SCAN+rVV10 single point with independent-particle optics (58 atoms, 32 k-points, 1 k-point for the optics, 76 empty bands): 56 s on 16 vCPUs (Intel Xeon).", "Together these used 70 vCPU-minutes."]}}